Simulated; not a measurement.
{"formula": "SrSc2F8", "space_group": "C2/m", "property": "point defect", "of": {"defect": "Zr on Sc's site"}, "method": {"name": "HSE06 supercell at one k-point, with the atoms held where r²SCAN left them after a search in PBEsol, and corrected for its size", "program": "VASP 6.6.1, with our DFT code for the band gap and the permittivities, and pydefect 0.10.1 for the correction"}, "notes": ["Charges from +1 to −1 were calculated, in a supercell of 66 atoms whose images lie 9.5 Å apart. There, at one mean-value k-point, away from Γ, VASP relaxed ten defect structures with PBEsol, and then, with r²SCAN, the best at each charge that the defect held. A relaxation stops, often at its first step in the second functional, once it is predicted to gain under 4 meV more in the first or 8 meV in the second, and that gain is counted. One that runs out of steps may have up to 50 meV left. The size correction (after Kumagai and Oba) uses a static permittivity of 10.9 to 13.7 by axis.", "The remaining notes are on the crystal's structure and ground state.", "The gap of a halide in r²SCAN is typically 25 to 35% too narrow, by our tests."], "caution": "Some of these results are doubtful; see the notes after them.", "structure": {"cell": {"a": 6.547, "b": 9.784, "c": 4.026, "beta": 100.07}, "sites": [["Sr", "2a", 0, 0, 0], ["Sc", "4h", 0, 0.3237, 0.5], ["F", "4g", 0, 0.2593, 0], ["F", "4i", 0.3928, 0, 0.2216], ["F", "8j", 0.1894, 0.1388, 0.5674]], "relaxed_in": "r²SCAN", "starting_structure": "a calculated one from the Alexandria database"}, "values": {"stable_charges": null, "transition_levels": null}, "ground_state": {"method": "r²SCAN", "program": "our DFT code", "energy_above_hull_meV_per_atom": 13, "magnetic_order": "none"}, "notes_on_the_results": {"notes": ["VASP then ran HSE06 on three of the defect's structures and on the perfect cell, with the atoms held. Those are the states that were stable in r²SCAN or might become so, with any other spin that lay lowest in PBEsol but that neither of the two could hold, and the hybrid hasn't tested any other charge. The valence-band top is the perfect cell's highest level, moved by r²SCAN's step from its k-point to the true top, and the gap of 8.1 eV is HSE06's by our DFT code.", "Its levels in HSE06 aren't settled, since not every run finished soundly.", "Counting from the valence-band top, the study from r²SCAN's energies, in the same gap, has (+1/0) at 6.86 eV; (0/−1) at 7.94 eV. Not all of that study's levels are settled.", "These further numbers aren't settled. By HSE06's own states, at +1 and 0, (+1/0) lies 1.17 eV below the conduction-band bottom."], "on_the_method": {"known_error": "Twenty donors' levels were 0.13 eV from measured ones on average, but the eight deeper than 0.1 eV were 0.3 off and the worst 1.2."}}, "run_times": {"this_property": ["Our DFT code, r²SCAN single point (11 atoms, 80 k-points): 13 s on 4 vCPUs (Intel Xeon).", "Our DFT code, HSE06 single point with band energies (11 atoms, 45 k-points, bands at 3 k-points): 24 s on 16 vCPUs (AMD EPYC).", "Our DFT code, r²SCAN single point with band energies (11 atoms, 175 k-points, bands at 4 k-points): 20 s on 4 vCPUs (Intel Xeon).", "Our DFT code, r²SCAN DFPT Γ-point phonons, permittivity and Born charges with their ground state (11 atoms, 80 k-points, further k-points of its own for the field's response): 18 s on 16 vCPUs (AMD EPYC).", "pydefect, finite-size charge corrections, 11 runs: 2 to 3 s each on 4 vCPUs (AMD EPYC), summing to 24 s.", "Its runs, timed or not, include those on the perfect crystal, and the semilocal search for the defect's structures."]}}